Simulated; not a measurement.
{"formula": "MgSeO4", "space_group": "Cmcm", "property": "point defect", "of": {"defect": "Cr on Mg's site"}, "method": {"name": "r²SCAN supercell at one k-point, searched from several starting structures in PBEsol, relaxed in VASP, given its energies by single points in our DFT code, corrected for its size, and set against HSE06's band edges", "program": "VASP 6.6.1 for the supercells' structures, with our DFT code for their energies, our DFT code for the band edges and the permittivity, and pydefect 0.10.1 for the correction", "known_error": "Twenty-nine levels of Ti to Cu, nearly all in tetrahedral semiconductors, were 0.2 eV from measured ones on average, but both in gaps of over 3.5 eV were 0.8 too high; formation energies were 0.5 eV off for Schottky and Frenkel pairs, nearly all in halides, and a like calculation of neutral oxygen vacancies was 0.8 eV off. All those tests but the oxygen vacancies' had VASP's energies for the supercells, and not our DFT code's. The cells weren't relaxed again in our DFT code, which would usually change the energies only slightly. A capture's relaxation and emission peak are more sensitive to that."}, "notes": ["Charges from +4 to −4 were calculated, in a supercell of 96 atoms whose images lie 10.9 Å apart. There, at one mean-value k-point, away from Γ, VASP relaxed 58 defect structures with PBEsol, and then, with r²SCAN, the best at each charge that the defect held. A relaxation stops, often at its first step in the second functional, once it is predicted to gain under 4 meV more in the first or 8 meV in the second, and that gain is counted. One that runs out of steps may have up to 50 meV left. The size correction (after Kumagai and Oba) uses a static permittivity of 5.5 to 9.4 by axis.", "The remaining notes are on the crystal's structure and ground state.", "The gap in r²SCAN is typically 20 to 30% too narrow, by our tests."], "caution": "Some of these results are doubtful; see the notes after them.", "structure": {"cell": {"a": 5.441, "b": 8.197, "c": 6.504}, "sites": [["Mg", "4a", 0, 0, 0], ["Se", "4c", 0, 0.3517, 0.25], ["O", "8f", 0, 0.2444, 0.0406], ["O", "8g", 0.2472, 0.4717, 0.25]], "relaxed_in": "r²SCAN", "starting_structure": "a calculated one from the Materials Project"}, "values": {"host_band_gap_eV": 5.34, "stable_charges": [2, 1, 0, -2, -4], "further_charges_may_be_stable": true, "transition_levels": [{"charges": "+2/+1", "above_valence_band_eV": 0.38, "below_conduction_band_eV": 4.96}, {"charges": "+1/0", "above_valence_band_eV": 3.79, "below_conduction_band_eV": 1.55}, {"charges": "0/-2", "above_valence_band_eV": 4.16, "below_conduction_band_eV": 1.18}, {"charges": "-2/-4", "above_valence_band_eV": 5.06, "below_conduction_band_eV": 0.28}], "formation_energy_with_fermi_level_at_valence_band_top_eV": {"+2": -1.65, "+1": -1.27, "0": 2.52, "-1": 6.69, "-2": 10.84, "-3": 16.21, "-4": 20.97}, "formation_energy_with_fermi_level_in_mid_gap_eV": 1.4, "growth_for_these_energies": {"chemical_potentials_from_elements_at_0_K_eV": {"Cr": -5.73, "Mg": -6.14}, "in_equilibrium_with": ["solid MgSeO₃ (structure by analogy)", "solid MgCrO₄ from the Materials Project", "solid MgSe₂O₅ from the Materials Project"]}, "unpaired_electrons": {"+2": 2, "+1": 3, "0": null, "-2": 0, "-4": 0}, "capture_of_a_carrier": {"charge_before": 0, "captures": "hole", "zero_phonon_line_eV": 3.79, "relaxation_energy_eV": 1.18, "mean_phonon_energy_meV": 70, "huang_rhys_factor": 16.7, "classical_barrier_to_nonradiative_capture_eV": 1.45, "emission_peak_if_radiative_eV": 2.62, "emission_width_at_300_K_eV": 0.72}}, "ground_state": {"method": "r²SCAN", "program": "our DFT code", "energy_above_hull_meV_per_atom": 0, "magnetic_order": "none"}, "notes_on_the_results": {"notes": ["Aligned by the mean electrostatic potential, HSE06's valence-band top lies 0.88 eV below r²SCAN's, and its conduction-band bottom 0.48 eV above r²SCAN's, whose gap is 3.99 eV with the supercell's settings. Unless it is said below, a deep level stays put while those edges move, so its depth changes by that edge's shift.", "The formation energies and levels are from single points in our DFT code with r²SCAN, at the same k-point, on the structures that VASP relaxed: the perfect cell's and the defect's at charges of +4, +2, +1, 0, −1, −2, −3 and −4. The elements' energies are our DFT code's too, as the chemical potentials are. The structures, the spins, the orbitals that decide which states count and the relaxation that follows a capture are VASP's. So are r²SCAN's own gap and band edges above, and the energy by which the perfect crystal traps a carrier, which therefore compares only roughly with the energies here.", "The level (0/−2) takes more than one electron at once, but there the charge −1 lies 0.00 eV higher, so near that a negative U isn't shown. The level (−2/−4) takes more than one electron at once (negative U), and there the charge −3 lies 0.30 eV higher.", "At a charge of +2, with two unpaired electrons and 86% of the atoms' spin on one Cr, it has 6 O at 1.86 to 2.00 Å, where Mg had 6 O at 2.02 to 2.14 Å. At a charge of +1, with three unpaired electrons and 97% of the atoms' spin on one Cr, it has 6 O at 1.96 to 2.04 Å, where Mg had 6 O at 2.02 to 2.14 Å. At a charge of 0, with four unpaired electrons and 95% of the atoms' spin on one Cr, it has 6 O at 2.01 to 2.23 Å, where Mg had 6 O at 2.02 to 2.14 Å. At a charge of −2, it has 4 O at 1.56 to 1.96 Å, where Mg had 6 O at 2.02 to 2.14 Å (of which 2 O are now 3.04 to 3.10 Å away), and lies 0.9 Å off the site, and 2 O atoms have moved 1.2 to 1.3 Å off their sites. At a charge of −4, it has 4 O at 1.61 to 1.68 Å, where Mg had 6 O at 2.02 to 2.14 Å (of which 2 O are now 2.96 Å away), and lies 0.4 Å off the site, and 4 O atoms have moved 0.9 to 1.1 Å off their sites.", "By these energies the crystal can't form from O₂ at 1000 K and 1 bar (−1.10 eV for O), so the growth that needs the least of that gas is taken, whether or not it is the best.", "At a charge of 0 the defect can capture a hole from the valence-band top, which frees 3.79 eV. The atoms then move, by 2.7 amu^½ Å in mass-weighted distance, and give 1.18 eV to phonons, so the emission peaks at 2.62 eV. Of that relaxation, 0.38 eV is the correction for the cell's size, mostly for the ions' polarisation beyond it. The motion and its forces are only those within the cell. By the forces that set off that motion, the phonons' mean energy is 70 meV, and so the Huang–Rhys factor is 17. That makes the band 0.68 eV wide at half its height in the cold, and 0.72 eV at 300 K. The two states' parabolas cross 1.5 eV up, which is the classical barrier to capture without light. Any error in HSE06's gap passes into these energies. Stiff modes rule the phonons' mean energy, so the Huang–Rhys factor is a lower bound. This isn't the light of a transition within Cr's own d or f shells, which wasn't calculated. The hole is taken from its band's edge, though by this method it first traps itself in this crystal, by 0.73 eV, which would lower the zero-phonon line by as much. In our tests in GaN, this method's emission peaks were 0.15 to 0.9 eV too low.", "At a charge of +4, +2 and 0 at least one starting structure didn't settle, or rearranged the whole cell, and is left out. Where Cr has a partly filled d or f shell, its levels are less sure, since r²SCAN misplaces such a shell. The spin isn't settled, since with two unpaired electrons the charge of 0 lies only about 0.06 eV higher than with four. That near the conduction-band bottom, and at so high a charge, (−2/−4) may not lie in the gap at all, given the error of the correction for the cell's size.", "These numbers aren't settled, and are only for information. With the Fermi level at the valence-band top, the formation energy came out at 0.28 eV at a charge of +4.", "With the Fermi level less than 1.27 eV above the valence-band top, or less than 0.10 eV below the conduction-band bottom, its energy is below zero, so it would form until it had pushed the Fermi level back.", "The size correction reaches 3.6 eV, so the energy at a charge of −3 and −4 is less sure. The level (+2/+1) lies inside r²SCAN's own valence band, and would leave the gap if it moved with that edge to HSE06's. The level (−2/−4) lies inside r²SCAN's own conduction band, and would leave the gap if it moved with that edge to HSE06's. By this method, the last hole at a charge of +2 is bound hardly more deeply, if at all, than one that traps itself in the perfect crystal, which gains 0.73 eV with its self-interaction avoided. So it may belong or pass to the host, and that charge may not be stable. By this method, the last electron at a charge of −4 is bound hardly more deeply, if at all, than one that traps itself in the perfect crystal, which gains 0.80 eV with its self-interaction avoided. So it may belong or pass to the host, and that charge may not be stable. Only the nearest neighbours are listed, so longer bonds may be left out. HSE06 often makes so wide a gap too narrow, by a few tenths of an eV or, in the widest, by over 2 eV, so levels may lie further from one edge or both than is given, and one just inside the true gap may be missed. The edges' error also passes into the formation energies of charged states, and of those with a shallow or localised carrier."]}, "run_times": {"this_property": ["Our DFT code, r²SCAN single point, 10 runs: from 7 s (12 atoms, 60 k-points) to 3.0 min (96 atoms, 1 k-point, spin-polarised, charged cell) on 4 vCPUs, summing to 17 min.", "Our DFT code, HSE06 single point with band energies (12 atoms, 45 k-points, bands at 2 k-points): 25 s on 16 vCPUs (AMD EPYC).", "Our DFT code, r²SCAN single point with band energies (12 atoms, 180 k-points, bands at 4 k-points): 11 s on 4 vCPUs (AMD EPYC).", "Our DFT code, r²SCAN DFPT Γ-point phonons, permittivity and Born charges with their ground state (12 atoms, 60 k-points, further k-points of its own for the field's response): 22 s on 16 vCPUs (AMD EPYC).", "pydefect, finite-size charge corrections, 56 runs: 2 to 5 s each on 4 vCPUs (AMD EPYC), summing to 2.4 min.", "Its runs, timed or not, include those on the perfect crystal, and any on an element, but not those behind its hull of competing phases."]}}